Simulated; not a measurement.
{"formula": "BaTiO3", "space_group": "C222_1", "property": "electric field gradients and quadrupole couplings", "method": {"name": "r²SCAN", "program": "dft", "known_error": "In our tests on 74 crystals, 83 quadrupole couplings of various elements lay typically 10% from the measured ones, and within 25% four times in five, though small ones can be far off."}, "notes": ["The gradients are for atoms at rest. Vzz is the tensor's principal value of largest size. A coupling is the size of eQVzz/h, for the isotope's tabulated quadrupole moment Q (Stone, IAEA, INDC(NDS)-0833, 2021). A site's number counts its element's sites in the structure's order.", "The remaining notes are on the crystal's structure and ground state.", "The crystal lies 6 meV per atom above another structure of this formula, a measured one (COD 9016624) in space group R3m.", "A real form can lie above another if it is made at high pressure or temperature. DFT can also misrank two forms, as r²SCAN puts rutile above anatase, and hcp Co above bcc.", "The gap in r²SCAN is typically 20 to 30% too narrow, by our tests."], "structure": {"cell": {"a": 5.764, "b": 9.914, "c": 13.987}, "sites": [["Ba", "4b", 0, 0.0009, 0.25], ["Ba", "8c", 0.0146, 0.3343, 0.0966], ["Ti", "4a", 0.0271, 0, 0], ["Ti", "8c", 0.0237, 0.3314, 0.8461], ["O", "4b", 0, 0.5208, 0.25], ["O", "8c", 0.0004, 0.1644, 0.9196], ["O", "8c", 0.2244, 0.2557, 0.7532], ["O", "8c", 0.2473, 0.0822, 0.0806], ["O", "8c", 0.2489, 0.0844, 0.4191]], "relaxed_in": "r²SCAN", "starting_structure": "a calculated one from the Materials Project"}, "values": {"sites": {"Ba1": {"Vzz_1e21_V_per_m2": 1.52, "asymmetry": 0.16, "isotope": "137Ba", "quadrupole_coupling_size_MHz": 8.7, "highest_NQR_line_MHz": 4.37}, "Ba2": {"Vzz_1e21_V_per_m2": 2.29, "asymmetry": 0.38, "isotope": "137Ba", "quadrupole_coupling_size_MHz": 13.1, "highest_NQR_line_MHz": 6.7}, "Ti1": {"Vzz_1e21_V_per_m2": -0.84, "asymmetry": 0.05, "Vzz_axis": "at 68° to its shortest bond (to O)", "isotope": "49Ti", "quadrupole_coupling_size_MHz": 5.05, "highest_NQR_line_MHz": 1.08}, "Ti2": {"Vzz_1e21_V_per_m2": 1.49, "asymmetry": 0.61, "Vzz_axis": "at 62° to its shortest bond (to O)", "isotope": "49Ti", "quadrupole_coupling_size_MHz": 8.87, "highest_NQR_line_MHz": 1.83}, "O1": {"Vzz_1e21_V_per_m2": -2.38, "asymmetry": 0.11, "isotope": "17O", "quadrupole_coupling_size_MHz": 1.47, "highest_NQR_line_MHz": 0.441}, "O2": {"Vzz_1e21_V_per_m2": 1.97, "asymmetry": 0.04, "isotope": "17O", "quadrupole_coupling_size_MHz": 1.22, "highest_NQR_line_MHz": 0.365}, "O3": {"Vzz_1e21_V_per_m2": -2.07, "asymmetry": 0.34, "isotope": "17O", "quadrupole_coupling_size_MHz": 1.28, "highest_NQR_line_MHz": 0.376}, "O4": {"Vzz_1e21_V_per_m2": 1.85, "asymmetry": 0.08, "isotope": "17O", "quadrupole_coupling_size_MHz": 1.14, "highest_NQR_line_MHz": 0.343}, "O5": {"Vzz_1e21_V_per_m2": 1.24, "asymmetry": 0.23, "isotope": "17O", "quadrupole_coupling_size_MHz": 0.77, "highest_NQR_line_MHz": 0.229}}}, "ground_state": {"method": "r²SCAN", "program": "dft", "energy_above_hull_meV_per_atom": 6, "magnetic_order": "none"}, "run_times": {"this_property": ["r²SCAN single point with electric field gradients (30 atoms, 96 k-points): 27 s on 16 vCPUs (AMD EPYC)."]}}